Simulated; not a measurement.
{"formula": "Cs2Tl3NpO6", "space_group": "C2/m", "property": "effective masses", "method": {"name": "r²SCAN without spin–orbit coupling or phonons, as the bare bands' conductivity masses, averaged over each edge's carriers at 300 K", "program": "The DFT code and BoltzTraP2 26.3.1"}, "notes": ["A carrier's mass is the harmonic mean over directions.", "The distance to the next band is the least at one k-point, among the states within 0.1 eV of the edge.", "A density-of-states mass gives the effective density of states at 300 K, and can lie under the conductivity mass where a band isn't parabolic.", "Values are capped at 50 mₑ. A heavier mass is only rough, and the interpolation's noise can make it far too light.", "In reality an actinide's 5f bands are much changed by spin–orbit coupling and by correlation, which are left out, so the figures for any edge that is made of them are only a rough guide.", "Coordinates of k are in the reciprocal axes of the conventional cell.", "The remaining notes are on the crystal's structure and ground state.", "Where empty 5f levels set the gap, that in r²SCAN can be far narrower than a hybrid functional's, and we haven't tested it against measurement.", "With spin–orbit coupling a gap in r²SCAN is usually too narrow, so it needn't be nearer the real one than the gap without."], "caution": "Some of these results are doubtful; see the notes after them.", "values": {"electron_mass_mₑ": "over 50", "electron_masses_by_direction_mₑ": {"at 8° from [10−1]": "over 50", "at 13° from [101]": "over 50", "along b": "over 50"}, "electron_density_of_states_mass_mₑ": 36, "effective_density_of_conduction_states_at_300_K_per_cm3": 5.5e+21, "conduction_bottom_at": "zone-boundary point k = (0.5, 0.5, 0)", "distance_to_the_next_conduction_band_eV": 0.67, "hole_mass_mₑ": 1.4, "hole_masses_by_direction_mₑ": {"along b": 0.81, "at 3° from c": 1.7, "at 3° from the normal to the bc plane": 3.4}, "hole_density_of_states_mass_mₑ": 1.6, "effective_density_of_valence_states_at_300_K_per_cm3": 5.3e+19, "valence_top_at": "Γ", "distance_to_the_next_valence_band_eV": 0.38}, "structure": {"cell": {"a": 6.971, "b": 12.911, "c": 6.358, "beta": 110.04}, "sites": [["Cs", "4g", 0, 0.1762, 0], ["Tl", "2c", 0, 0, 0.5], ["Tl", "4h", 0, 0.3619, 0.5], ["Np", "2b", 0, 0.5, 0], ["O", "4i", 0.3354, 0, 0.2382], ["O", "8j", 0.1823, 0.3935, 0.1806]], "relaxed_in": "r²SCAN", "starting_structure": "a calculated one from the Alexandria database"}, "ground_state": {"method": "r²SCAN", "program": "dft", "energy_above_hull_meV_per_atom": 65, "magnetic_order": "none"}, "notes_on_the_results": {"notes": ["The conduction band comes within 0.02 eV of its bottom at Γ too.", "Electrons, whose edge lies at the zone-boundary point k = (0.5, 0.5, 0): 240 mₑ at 8° from [10−1], 290 at 13° from [101] and 4300 along b, with a harmonic mean of 380. Their band comes within 0.02 eV of that edge at Γ, where the gap counts as direct. Their density-of-states mass, with all bands and valleys, is 36.3 mₑ. At the edge's own wavevector, the next band lies 0.88 eV higher. Among the states within 0.1 eV of the edge, that vertical distance falls to about 0.67 eV.", "The gap of these bands, 1.08 eV, is well under HSE06's with spin–orbit coupling, 2.18, so their edges may be other states than the real ones, or have other shapes."], "on_the_method": {"known_error": "We have no test on bands as narrow as its electrons', whose masses depend strongly on the functional, and whose real carriers often hop as small polarons."}}, "run_times": {"this_property": ["r²SCAN single point with band energies, 5 runs (12 atoms, 36 k-points): from 10 s (bands at 64 k-points) to 13 s (bands at 320 k-points) on 16 vCPUs, summing to 56 s.", "r²SCAN single point with band energies (12 atoms, 36 k-points, bands at 1 k-point): 19 s on 4 vCPUs (Intel Xeon).", "BoltzTraP2, band interpolation and Boltzmann transport (12 atoms, 3 bands, 535 irreducible k-points): 5 s on 4 vCPUs (Intel Xeon).", "Together these used 17 vCPU-minutes."]}}